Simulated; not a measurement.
{"formula": "C24H32O5", "space_group": "P1", "property": "orbital make-up of the electronic states", "method": {"name": "r²SCAN+rVV10, with Löwdin's projections of the states", "program": "our DFT code", "known_error": "In our tests on 61 crystals, our DFT code and VASP agreed within 0.05 eV on a centre and 1 point on a share nine times in ten, but another choice of orbitals often changes a share by 10 to 60% of itself, and typically moves a centre by 0.1 eV, or by 0.3 for an early metal's d and 0.7 for a metal's p."}, "notes": ["Our DFT code projects the states on free atoms' orbitals, made orthogonal by Löwdin's method, and our own script averages over energy, so counts and shares are approximate.", "A shell's centre is the mean energy of the middle 80% of its filled states, over all its element's atoms, and its marks are the means around their 10% and 90% points. Its count includes its share of the bonds, so a formally empty shell has one too.", "What a shell has below the lowest energy that is counted, as in the 2s bands of N, O and F, is left out, so its count can be short.", "Energies are from the valence-band top, and states are counted down to −12 eV. A shell may have gaps between its marks, so its centre is a mean and needn't be a level. Weight in a distant band can pull a mark far out, and the centre too.", "The shares of the highest filled and the lowest empty state are means over any states that are degenerate with them. Those within 0.3 eV can differ, since a flatter band nearby can outweigh that state.", "The rest of the states lies in shells that aren't named, such as most elements' outer s, or in no orbital, as between the atoms.", "The remaining notes are on the crystal's structure and ground state.", "In a crystal of molecules, the gap in r²SCAN+rVV10 was typically 35 to 45% narrower than by G₀W₀ in our tests."], "values": {"filled_shells": {"C 2p": {"electrons_per_atom": 2.8, "centre_eV": -4.83, "lower_mark_eV": -8.9, "upper_mark_eV": -1.3}, "H 1s": {"electrons_per_atom": 0.7, "centre_eV": -5.23, "lower_mark_eV": -9.6, "upper_mark_eV": -2.4}, "O 2p": {"electrons_per_atom": 4.5, "centre_eV": -3.89, "lower_mark_eV": -8.1, "upper_mark_eV": -0.6}}, "shares_within_0.3_eV_of_the_valence_band_top_percent": {"C 2p": 50, "O 2p": 41, "H 1s": 7, "the rest": 2}, "shares_within_0.3_eV_of_the_conduction_band_bottom_percent": {"C 2p": 58, "O 2p": 25, "H 1s": 12, "the rest": 5}, "shares_of_the_highest_filled_state_percent": {"C 2p": 62, "O 2p": 31, "H 1s": 6, "the rest": 1}, "shares_of_the_lowest_empty_state_percent": {"C 2p": 57, "O 2p": 25, "H 1s": 13, "the rest": 5}}, "structure": {"cell": {"a": 5.472, "b": 8.143, "c": 12.202, "alpha": 88.21, "beta": 87.54, "gamma": 75.1}, "sites": [["C", "1a", 0, 0, 0], ["C", "1a", 0.0154, 0.6153, 0.5043], ["C", "1a", 0.0636, 0.5245, 0.2573], ["C", "1a", 0.1141, 0.208, 0.7423], ["C", "1a", 0.1736, 0.4236, 0.3602], ["C", "1a", 0.2396, 0.2321, 0.3398], ["C", "1a", 0.3242, 0.1191, 0.4408], ["C", "1a", 0.3908, 0.9321, 0.4104], ["C", "1a", 0.3742, 0.1308, 0.1596], ["C", "1a", 0.4905, 0.5881, 0.7118], ["C", "1a", 0.4902, 0.721, 0.7804], ["C", "1a", 0.5359, 0.2352, 0.9816], ["C", "1a", 0.5449, 0.1631, 0.4946], ["C", "1a", 0.5762, 0.1253, 0.0724], ["C", "1a", 0.6654, 0.5505, 0.6241], ["C", "1a", 0.6689, 0.8147, 0.762], ["C", "1a", 0.6942, 0.6036, 0.1315], ["C", "1a", 0.7225, 0.2292, 0.8995], ["C", "1a", 0.79, 0.5241, 0.2399], ["C", "1a", 0.8117, 0.0078, 0.0805], ["C", "1a", 0.8414, 0.6452, 0.6039], ["C", "1a", 0.844, 0.7765, 0.6746], ["C", "1a", 0.8695, 0.571, 0.0327], ["C", "1a", 0.9558, 0.1109, 0.9089], ["H", "1a", 0.0314, 0.6237, 0.0435], ["H", "1a", 0.0683, 0.3404, 0.7681], ["H", "1a", 0.074, 0.198, 0.3085], ["H", "1a", 0.1836, 0.9102, 0.0069], ["H", "1a", 0.1843, 0.464, 0.1883], ["H", "1a", 0.21, 0.611, 0.5259], ["H", "1a", 0.2284, 0.706, 0.2221], ["H", "1a", 0.1613, 0.1437, 0.4989], ["H", "1a", 0.2338, 0.8985, 0.3722], ["H", "1a", 0.1916, 0.2067, 0.1307], ["H", "1a", 0.2921, 0.1778, 0.6947], ["H", "1a", 0.3519, 0.4569, 0.3749], ["H", "1a", 0.3533, 0.0025, 0.1792], ["H", "1a", 0.3509, 0.5153, 0.7253], ["H", "1a", 0.3512, 0.7527, 0.8475], ["H", "1a", 0.3545, 0.3272, 0.9736], ["H", "1a", 0.4385, 0.851, 0.4836], ["H", "1a", 0.5552, 0.903, 0.3533], ["H", "1a", 0.4855, 0.2888, 0.5304], ["H", "1a", 0.6179, 0.0709, 0.5599], ["H", "1a", 0.6668, 0.4483, 0.5695], ["H", "1a", 0.6694, 0.9181, 0.8158], ["H", "1a", 0.6672, 0.5912, 0.3061], ["H", "1a", 0.6852, 0.3169, 0.8301], ["H", "1a", 0.6998, 0.1619, 0.4347], ["H", "1a", 0.7708, 0.6268, 0.9597], ["H", "1a", 0.7666, 0.3939, 0.2407], ["H", "1a", 0.848, 0.9217, 0.1511], ["H", "1a", 0.9422, 0.4336, 0.0233], ["H", "1a", 0.9833, 0.8497, 0.6605], ["H", "1a", 0.9571, 0.722, 0.446], ["H", "1a", 0.9616, 0.1914, 0.6919], ["O", "1a", 0.0708, 0.698, 0.2604], ["O", "1a", 0.1503, 0.0939, 0.8339], ["O", "1a", 0.4375, 0.2035, 0.2563], ["O", "1a", 0.4754, 0.6883, 0.1235], ["O", "1a", 1.0105, 0.4602, 0.4548]], "relaxed_in": "r²SCAN+rVV10", "starting_structure": "a measured one from the Crystallography Open Database"}, "ground_state": {"method": "r²SCAN+rVV10", "program": "our DFT code", "energy_above_hull_meV_per_atom": 167, "magnetic_order": "none"}, "notes_on_the_results": {"notes": ["The remaining notes are on the crystal's structure and ground state.", "Its volume ends 6% smaller than in the measured structure from which it began. The calculation leaves out thermal and zero-point expansion."]}, "run_times": {"this_property": ["Our DFT code, r²SCAN+rVV10 single point with density of states (61 atoms, 60 k-points, 385-point k-mesh for the density of states): 4.2 min on 16 vCPUs (Intel Xeon)."]}}